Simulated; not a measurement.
{"material": "amorphous Ge₄₄Zr₃₁Nb₁₈Si₇ oxide", "family": "optical oxide films and glasses", "design": {"base": "Ge", "second": "Nb", "second_percent": 18, "third": "Si", "third_percent": 7, "fourth": "Zr", "fourth_percent": 31}, "nominal_atomic_percent": {"Ge": 14.24, "Nb": 5.83, "O": 67.64, "Si": 2.27, "Zr": 10.03}, "method": "One cell of this glass, which learned potentials quenched from the melt and DFT then relaxed. One cell's values scatter about the glass's. Springs kept the hot anions from pairing. So fast a quench leaves more disorder than a real glass has, and the composition may really crystallise or unmix. VASP then calculated the cells in r²SCAN+rVV10 at one k-point, without spin. A learned potential proposes how the ions follow a strain or a field, and directions in which it slides are pinned. That can leave one cell's modulus a fifth too high. The moduli are Voigt's averages, an upper bound. Neighbours are counted within 1.32 times the cation's usual distance to its three nearest anions, and their means are over the cations. The mean bond length averages each kind of bond's median. The formation energy is from the elements' crystals and molecules, with no correction. The electrons' responses are plain r²SCAN's. The spectrum is of independent electrons on a finer mesh, with the empty bands raised by HSE06's shift. Tauc's line is fitted where α is 30,000 to 200,000 per cm, and no gap is given where it ends well below the cells' lowest transitions. The index is at 633 nm, from ε∞ in a finite field, with that spectrum's dispersion.", "check_against_measurements": {"summary": "Against measurements on dense films and bulk glasses of oxides and oxynitrides, this method's mean error, and its root-mean-square error in a change, were: density 1% low and 5% (45 cases); Young's modulus 18% low and 21% (29 cases); index 1% high and 3% (34 cases); dielectric constant κ 3% low and 37% (76 cases); Tauc gap 13% low and 23% (31 cases, and 1 with no value). Over amorphous materials of all sorts, they were 1% high and 2% for 50 bond lengths, and 1% high and 13% for 53 coordination numbers. No formation energy or thermal conductivity was compared.", "properties": {"density": {"bar": "met", "least_change_taken_as_resolved": "12%"}, "Young's modulus": {"bar": "missed, with an error in a change of 21% (23% among films), against a bar of 11% and 64% for predicting no change", "least_change_taken_as_resolved": "26%"}, "refractive index": {"bar": "missed, with an error in a change of 4.1% among films, against a bar of 3.5% and 19% for predicting no change", "least_change_taken_as_resolved": "7%"}, "dielectric constant κ": {"bar": "missed, with an error in a change of 37% (45% among films), against a bar of 15% and 90% for predicting no change", "least_change_taken_as_resolved": "57%"}, "Tauc gap": {"bar": "missed, with an error in a change of 23%, against a bar of 9% and 39% for predicting no change", "least_change_taken_as_resolved": "26%"}, "mean bond length": {"bar": "missed, with an error in a change of 2.7% among films, against a bar of 2% and 22% for predicting no change", "least_change_taken_as_resolved": "4%"}, "mean coordination number": {"bar": "missed, with an error in a change of 13% (15% among films), against a bar of 10% and 69% for predicting no change", "least_change_taken_as_resolved": "17%"}}}, "known_limit": "In the comparison with measurements, five of nine films with much La or Zr had a calculated κ of 1.6 to 1.8 times the measured one, though two of LaLuO₃ had a third too little. So a rise in κ that comes from adding either may not be real.", "atoms_in_the_cell": {"Ge": 14, "Nb": 6, "O": 69, "Si": 3, "Zr": 10}, "density_g_per_cm3": 4.643, "youngs_modulus_gpa": 96.346, "mean_coordination": 5.182, "mean_bond_length_angstrom": 1.945, "formation_energy_ev_per_atom": -2.625, "static_dielectric_constant": 13.678, "refractive_index": 1.972, "tauc_gap_ev": 4.708, "bulk_modulus_gpa": 74.02, "shear_modulus_gpa": 37.545, "electronic_dielectric_constant": 3.761, "hse06_gap_between_levels_at_gamma_ev": 4.275, "failures": [], "structure_from_the_learned_potential": {"cubic_cell_side_angstrom": 10.925, "positions_angstrom": {"Ge": [[8.419, 5.429, 6.08], [7.109, 3.435, 1.926], [9.072, 6.103, 1.698], [0.515, 7.492, 3.536], [7.15, 2.842, 7.391], [9.681, 1.955, 3.18], [5.565, 9.87, 0.755], [8.429, 3.448, 10.027], [7.44, 9.653, 9.383], [0.318, 1.767, 0.305], [4.67, 9.621, 5.602], [9.325, 10.276, 0.922], [2.311, 6.949, 0.932], [4.365, 6.603, 7.353]], "Nb": [[2.007, 9.974, 1.288], [5.655, 6.508, 1.319], [5.436, 1.518, 9.776], [10.906, 9.955, 9.055], [2.474, 0.002, 4.275], [7.401, 8.089, 6.25]], "O": [[1.929, 0.967, 0.795], [4.204, 4.943, 7.829], [4.648, 0.348, 4.99], [5.102, 3.02, 5.11], [7.764, 6.533, 4.926], [2.148, 3.397, 9.425], [3.89, 0.806, 9.086], [0.301, 8.453, 4.926], [3.139, 9.23, 4.83], [3.744, 9.739, 0.327], [4.559, 9.634, 7.314], [8.015, 2.549, 3.278], [3.833, 6.687, 1.789], [0.338, 1.147, 9.586], [8.695, 6.784, 7.249], [3.308, 3.78, 2.171], [2.707, 4.217, 4.938], [6.864, 10.802, 3.465], [5.987, 7.121, 7.133], [5.364, 0.702, 0.673], [9.886, 1.165, 1.467], [1.105, 10.495, 3.066], [5.711, 9.273, 9.97], [6.091, 4.917, 2.134], [5.654, 8.562, 1.946], [6.0, 8.67, 4.949], [3.119, 2.222, 6.696], [1.356, 5.478, 6.788], [7.584, 9.33, 7.636], [9.438, 9.349, 2.405], [7.977, 5.087, 9.748], [3.468, 10.87, 2.455], [1.186, 5.681, 1.567], [3.518, 6.675, 5.801], [1.02, 3.241, 1.041], [8.538, 9.114, 5.04], [9.59, 0.732, 4.36], [1.265, 0.274, 5.676], [10.057, 6.183, 0.207], [6.842, 0.449, 9.232], [0.016, 3.066, 3.476], [7.147, 4.369, 6.553], [7.261, 2.73, 0.252], [5.328, 5.936, 10.566], [1.598, 8.14, 2.301], [1.828, 10.28, 8.57], [9.935, 4.594, 6.066], [9.998, 6.624, 3.088], [8.661, 4.419, 1.766], [2.896, 1.968, 3.982], [10.068, 3.207, 10.585], [9.079, 10.364, 10.018], [0.551, 2.923, 7.309], [1.478, 6.083, 4.147], [2.496, 5.745, 10.44], [1.981, 8.344, 10.84], [8.513, 2.656, 8.47], [7.622, 7.097, 1.758], [5.722, 2.407, 2.568], [7.936, 8.032, 9.934], [7.221, 1.56, 6.248], [3.525, 7.499, 8.576], [4.462, 2.912, 10.876], [10.651, 8.168, 9.049], [10.676, 5.113, 8.696], [7.479, 10.032, 1.027], [0.181, 10.049, 0.382], [10.183, 10.371, 7.404], [5.803, 2.975, 8.567]], "Si": [[2.293, 5.692, 5.519], [0.152, 4.464, 7.238], [3.549, 2.816, 5.279]], "Zr": [[1.904, 1.761, 8.198], [9.133, 6.685, 9.279], [3.633, 9.383, 9.087], [0.675, 4.71, 10.58], [3.937, 4.517, 9.715], [3.911, 1.931, 1.785], [1.599, 4.172, 2.912], [6.351, 1.52, 4.456], [10.365, 10.194, 5.402], [7.518, 9.058, 3.089]]}}, "structure_relaxed_by_dft": {"cubic_cell_side_angstrom": 10.953, "positions_angstrom": {"Ge": [[8.44, 5.444, 6.113], [7.126, 3.447, 1.925], [9.098, 6.115, 1.708], [0.514, 7.509, 3.538], [7.163, 2.848, 7.405], [9.706, 1.959, 3.186], [5.576, 9.902, 0.762], [8.457, 3.46, 10.048], [7.46, 9.675, 9.408], [0.308, 1.786, 0.305], [4.683, 9.639, 5.617], [9.349, 10.298, 0.927], [2.315, 6.975, 0.932], [4.381, 6.622, 7.382]], "Nb": [[1.997, 10.012, 1.285], [5.67, 6.534, 1.332], [5.463, 1.527, 9.798], [10.937, 9.981, 9.078], [2.503, 10.952, 4.275], [7.429, 8.107, 6.265]], "O": [[1.931, 0.978, 0.77], [4.226, 4.959, 7.861], [4.646, 0.342, 4.996], [5.105, 3.022, 5.13], [7.799, 6.556, 4.95], [2.167, 3.413, 9.473], [3.908, 0.812, 9.119], [0.3, 8.48, 4.926], [3.153, 9.246, 4.831], [3.757, 9.765, 0.339], [4.56, 9.657, 7.333], [8.034, 2.559, 3.284], [3.846, 6.718, 1.784], [0.34, 1.139, 9.615], [8.719, 6.799, 7.283], [3.297, 3.779, 2.175], [2.71, 4.227, 4.956], [6.858, 10.835, 3.481], [6.003, 7.142, 7.138], [5.385, 0.713, 0.667], [9.907, 1.165, 1.471], [1.13, 10.516, 3.033], [5.727, 9.301, 10.002], [6.107, 4.932, 2.131], [5.673, 8.591, 1.961], [6.027, 8.701, 4.963], [3.115, 2.211, 6.717], [1.352, 5.497, 6.794], [7.616, 9.338, 7.661], [9.462, 9.367, 2.416], [8.015, 5.105, 9.766], [3.486, 10.911, 2.454], [1.2, 5.69, 1.565], [3.529, 6.689, 5.83], [0.997, 3.261, 1.057], [8.554, 9.139, 5.054], [9.607, 0.728, 4.362], [1.253, 0.255, 5.637], [10.089, 6.203, 0.216], [6.855, 0.445, 9.248], [0.019, 3.064, 3.495], [7.159, 4.379, 6.566], [7.274, 2.74, 0.241], [5.35, 5.962, 10.602], [1.597, 8.154, 2.291], [1.835, 10.298, 8.61], [9.954, 4.598, 6.107], [10.036, 6.609, 3.104], [8.683, 4.426, 1.751], [2.904, 1.966, 4.008], [10.107, 3.21, 10.591], [9.104, 10.392, 10.048], [0.571, 2.939, 7.352], [1.5, 6.107, 4.149], [2.512, 5.765, 10.472], [1.99, 8.376, 10.858], [8.526, 2.659, 8.489], [7.648, 7.118, 1.772], [5.727, 2.422, 2.568], [7.961, 8.057, 9.981], [7.233, 1.561, 6.258], [3.553, 7.518, 8.618], [4.478, 2.921, 10.9], [10.68, 8.189, 9.079], [10.712, 5.131, 8.728], [7.496, 10.073, 1.047], [0.181, 10.069, 0.387], [10.223, 10.394, 7.423], [5.811, 2.983, 8.581]], "Si": [[2.301, 5.711, 5.532], [0.155, 4.48, 7.268], [3.547, 2.823, 5.302]], "Zr": [[1.923, 1.782, 8.254], [9.163, 6.714, 9.319], [3.637, 9.408, 9.127], [0.688, 4.728, 10.612], [3.968, 4.547, 9.757], [3.923, 1.935, 1.772], [1.595, 4.19, 2.926], [6.358, 1.536, 4.464], [10.377, 10.216, 5.416], [7.526, 9.092, 3.092]]}}, "run_times": ["melt and quench on the learned potential PET-MAD-S 1.6 (with VASP's single points, to correct its pressure), 6 runs (99 to 102 atoms): 7,192 to 11,000 s each on 4 vCPUs (AMD EPYC).", "r²SCAN+rVV10 relaxation in VASP, 6 runs (99 to 102 atoms): 450 to 1,460 s each on 16 vCPUs (AMD EPYC, Intel Xeon).", "r²SCAN response to a field in VASP, 4 runs (99 to 102 atoms): 2,281 to 4,487 s each on 16 vCPUs (AMD EPYC).", "r²SCAN+rVV10 force constants in VASP, 4 runs (99 to 102 atoms): 916 to 1,372 s each on 16 vCPUs (AMD EPYC).", "r²SCAN+rVV10 elastic constants in VASP, 6 runs (99 to 102 atoms): 1,687 to 2,680 s each on 16 vCPUs (AMD EPYC, Intel Xeon).", "HSE06 levels in VASP, 4 runs (99 to 102 atoms): 272 to 465 s each on 16 vCPUs (AMD EPYC, Intel Xeon).", "r²SCAN optical spectrum in VASP, 4 runs (99 to 102 atoms): 626 to 1,073 s each on 16 vCPUs (AMD EPYC, Intel Xeon)."]}